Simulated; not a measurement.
{"formula": "BaGe2P2", "space_group": "P4_2mc", "property": "spin–orbit splittings at the band edges", "method": {"name": "r²SCAN with spin–orbit coupling", "program": "dft", "known_error": "In our tests on 11 semiconductors with no atom heavier than tellurium, r²SCAN's split-off energies were typically 5% under the measured ones (in Carrier and Wei, arXiv:cond-mat/0403409), while its gaps are usually too narrow, and its spin splittings have had only one test against measurement (Sakano et al., arXiv:1205.3005)."}, "notes": ["The bands, and so the gap, were made self-consistent with spin–orbit coupling, with no atom moved.", "Coordinates of k are in the reciprocal axes of the conventional cell."], "structure": {"cell": {"a": 7.66, "c": 8.538}, "sites": [["Ba", "2a", 0, 0, 0], ["Ba", "2c", 0, 0.5, 0.0291], ["Ge", "4e", 0.1666, 0.5, 0.6174], ["Ge", "4e", 0.3321, 0.5, 0.369], ["P", "8f", 0.2348, 0.2503, 0.7589]], "relaxed_in": "r²SCAN", "starting_structure": "a measured one from the Crystallography Open Database"}, "values": {"r²SCAN_gap_without_the_coupling_eV": 0.87, "r²SCAN_gap_with_the_coupling_eV": 0.87, "valence_top_at": "Γ", "conduction_bottom_at": "near k = (0.31, 0, 0)", "valence_spin_splitting_meV": 0, "valence_spin_splitting_coefficient_α_eV_Å": "under 0.05", "conduction_spin_splitting_meV": 6}, "ground_state": {"method": "r²SCAN", "program": "dft", "energy_above_hull_meV_per_atom": 0, "magnetic_order": "none"}, "notes_on_the_results": {"notes": ["Without the coupling, neither edge is a threefold level that lies clear of the other bands, so no split-off energy is given.", "Spins at the valence edge: the band's two branches lie within 1 meV of each other. Near Γ they have no splitting that is linear in k, or one with a coefficient under 0.05 eV Å.", "Spins at the conduction edge: the band's two branches lie 6.5 meV apart. The edge lies 0.158 Å⁻¹ from X, where time reversal makes them meet, and 160 meV lower than the band there. That is more than the splitting, so the edge has been moved by something else, and no Rashba coefficient describes it. Close to X the band's branches part by 2αk, with α of 0.08 eV Å along [1 0 0] and next to nothing across it, which doesn't count as the edge's.", "The remaining notes are on the crystal's structure and ground state.", "At its size, the gap in r²SCAN is typically 20 to 40% too narrow, by our tests, and can be under half the real one."]}, "run_times": {"this_property": ["r²SCAN+SOC single point with band energies (20 atoms, 36 k-points, with a search for the band edges): 21 min on 16 vCPUs (Intel Xeon)."]}}